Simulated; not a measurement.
{"formula": "C8H4O6U", "space_group": "C2/c", "property": "electric field gradients and quadrupole couplings", "method": {"name": "r²SCAN+rVV10", "program": "dft", "known_error": "In our tests on 74 crystals, 83 quadrupole couplings of various elements lay typically 10% from the measured ones, and within 25% four times in five, though small ones can be far off."}, "notes": ["The gradients are for atoms at rest. Vzz is the tensor's principal value of largest size. A coupling is the size of eQVzz/h, for the isotope's tabulated quadrupole moment Q (Stone, IAEA, INDC(NDS)-0833, 2021). A site's number counts its element's sites in the structure's order. The gradients are calculated with harder PAW data than usual, which can change the gradients at elements other than U by about a tenth.", "Spin–orbit coupling is left out, which can move the gradients at and beside U. In our tests it moved some heavy elements' by next to nothing, and Bi's in Bi₂Se₃ by over half.", "Our tests had no ²H. Where water or a CH₃, NH₃ or NH₄ group turns, a measured coupling is an average, and can be far smaller.", "The remaining notes are on the crystal's structure and ground state.", "The gap in r²SCAN+rVV10 is typically 20 to 30% too narrow, by our tests.", "With spin–orbit coupling a gap in r²SCAN+rVV10 is usually too narrow, so it needn't be nearer the real one than the gap without."], "caution": "Some of these results are doubtful; see the notes after them.", "values": {"sites": {"U": {"Vzz_1e21_V_per_m2": 101, "asymmetry": 0.31, "Vzz_axis": "towards a neighbouring O"}, "H1": {"Vzz_1e21_V_per_m2": 2.75, "asymmetry": 0.03, "isotope": "2H", "quadrupole_coupling_size_MHz": 0.19, "highest_NQR_line_MHz": 0.144}, "H2": {"Vzz_1e21_V_per_m2": 2.76, "asymmetry": 0.06, "isotope": "2H", "quadrupole_coupling_size_MHz": 0.191, "highest_NQR_line_MHz": 0.146}, "H3": {"Vzz_1e21_V_per_m2": 2.67, "asymmetry": 0.04, "isotope": "2H", "quadrupole_coupling_size_MHz": 0.184, "highest_NQR_line_MHz": 0.14}, "C1": {"Vzz_1e21_V_per_m2": 4.4, "asymmetry": 0.04}, "C2": {"Vzz_1e21_V_per_m2": 3.62, "asymmetry": 0.11}, "C3": {"Vzz_1e21_V_per_m2": 2.65, "asymmetry": 0.63}, "C4": {"Vzz_1e21_V_per_m2": 4.66, "asymmetry": 0.12}, "C5": {"Vzz_1e21_V_per_m2": 4.77, "asymmetry": 0.41}, "O1": {"Vzz_1e21_V_per_m2": -11.1, "asymmetry": 0.85, "isotope": "17O", "quadrupole_coupling_size_MHz": 6.86, "highest_NQR_line_MHz": 1.86}, "O2": {"Vzz_1e21_V_per_m2": 0.33, "asymmetry": 0.41, "isotope": "17O", "quadrupole_coupling_size_MHz": 0.201, "highest_NQR_line_MHz": 0.059}, "O3": {"Vzz_1e21_V_per_m2": -11.4, "asymmetry": 0.85, "isotope": "17O", "quadrupole_coupling_size_MHz": 7.08, "highest_NQR_line_MHz": 1.92}}}, "structure": {"cell": {"a": 6.108, "b": 8.457, "c": 16.765, "beta": 93.44}, "sites": [["U", "4a", 0, 0, 0], ["H", "4e", 0, 0.2017, 0.25], ["H", "4e", 0, 0.7881, 0.25], ["H", "8f", 0.0951, 0.3587, 0.6292], ["C", "4e", 0, 0.3296, 0.25], ["C", "4e", 0, 0.6598, 0.25], ["C", "8f", 0.0524, 0.4127, 0.182], ["C", "8f", 0.0541, 0.4221, 0.6823], ["C", "8f", 0.1047, 0.3277, 0.1084], ["O", "8f", 0.0651, 0.1814, 0.1031], ["O", "8f", 0.153, 0.1386, 0.5601], ["O", "8f", 0.1881, 0.4056, 0.0531]], "relaxed_in": "r²SCAN+rVV10", "starting_structure": "a measured one from the Crystallography Open Database"}, "ground_state": {"method": "r²SCAN+rVV10", "program": "dft", "energy_above_hull_meV_per_atom": 166, "magnetic_order": "none"}, "notes_on_the_results": {"notes": ["Where the asymmetry is near 1, Vzz's sign and axis say little."]}, "run_times": {"this_property": ["r²SCAN+rVV10 single point with electric field gradients (38 atoms, 98 k-points, 800 eV cutoff): 66 s on 16 vCPUs (AMD EPYC)."]}}